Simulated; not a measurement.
{"formula": "NaO3", "space_group": "Imm2", "property": "effective masses", "method": {"name": "r²SCAN without spin–orbit coupling or phonons, as the bare bands' conductivity masses, averaged over each edge's carriers at 300 K", "program": "The DFT code and BoltzTraP2 26.3.1", "known_error": "We have no test on magnets or on bands as narrow as its electrons' and holes', whose masses depend strongly on the functional, and whose real carriers often hop as small polarons."}, "notes": ["A carrier's mass is the harmonic mean over directions.", "The distance to the next band is the least at one k-point, among the states within 0.1 eV of the edge.", "The masses are averaged over magnetic domains.", "The moments are held in their order, which a real crystal may have lost at 300 K. Another order, even of nearly the same energy, can halve or double a heavy mass.", "The remaining notes are on the crystal's structure and ground state.", "r²SCAN can choose the wrong magnetic order, or give one to a crystal that really has none."], "caution": "Some of these results are doubtful; see the notes after them.", "structure": {"cell": {"a": 3.433, "b": 5.307, "c": 5.684}, "sites": [["Na", "2a", 0, 0, 0], ["O", "2a", 0, 0, 0.4871], ["O", "4d", 0, 0.21, 0.6186]], "relaxed_in": "r²SCAN", "starting_structure": "a measured one from the Crystallography Open Database"}, "values": {"electron_mass_mₑ": 14, "electron_masses_by_direction_mₑ": {"along a": 12, "along c": 12, "along b": 19}, "electron_density_of_states_mass_mₑ": 9.9, "effective_density_of_conduction_states_at_300_K_per_cm3": 7.8e+20, "distance_to_the_next_conduction_band_of_its_spin_eV": 3.93, "hole_mass_mₑ": 21, "hole_masses_by_direction_mₑ": {"along b": 13, "along a": 24, "along c": 42}, "hole_density_of_states_mass_mₑ": 25, "effective_density_of_valence_states_at_300_K_per_cm3": 3.2e+21, "distance_to_the_next_valence_band_of_its_spin_eV": 0.81}, "ground_state": {"method": "r²SCAN", "program": "dft", "energy_above_hull_meV_per_atom": 31, "magnetic_order": "antiferromagnetic"}, "notes_on_the_results": {"notes": ["The gap of these bands, 1.66 eV, is well under HSE06's, 3.33, so their edges may be other states than the real ones, or have other shapes.", "The magnetic cell is twice as large as the crystal's primitive cell. That folds the bands, so the next band can be the same one, brought from another wavevector.", "The remaining notes are on the crystal's structure and ground state.", "Where a spin is spread over several atoms, as here, the gap in r²SCAN was typically about half of HSE06's in our tests."]}, "run_times": {"this_property": ["r²SCAN single point with band energies, 5 runs (8 atoms, 384 k-points, spin-polarised): from 8 s (bands at 1 k-point) to 23 s (bands at 320 k-points) on 16 vCPUs (AMD EPYC), summing to 78 s.", "BoltzTraP2, band interpolation and Boltzmann transport (8 atoms, 4 bands, 263 irreducible k-points): 5 s on 4 vCPUs (Intel Xeon).", "Together these used 21 vCPU-minutes."]}}